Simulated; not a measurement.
{"formula": "Ti3Co2Zn3", "space_group": "P-62m", "property": "magnetocrystalline anisotropy and orbital moments", "method": {"name": "r²SCAN with spin–orbit coupling, in the projected form, by second variation, summed by tetrahedra, without the spins' canting", "program": "dft", "known_error": "On 20 ferromagnetic metals in our tests, given their measured structures and orders, it had the measured easy direction for 16 and the anisotropy constant within a factor of two for 10, but another order can reverse its sign. r²SCAN has no unique form for spins that can tilt. On 60 random magnets with small cells, in the DFT code but with smearing, older PAW data and coarser k-meshes, the spin–orbit part in its multicollinear form, which we trust less, differed from the projected form's by a median of 21%, and had the other sign for 6."}, "notes": ["The anisotropy is for 0 K, and includes the dipolar energy. We haven't tested the orbital moments against measurements.", "The remaining notes are on the crystal's structure and ground state.", "r²SCAN puts the magnetic metals Cr, Fe and Co too low in energy beside many of their compounds, so one that has been made can seem unstable, most of all where that element is among its competing phases.", "r²SCAN can give a metal moments that are too large, or that the real one lacks, and can choose the wrong order."], "values": {"anisotropy_constant_MJ_per_m3": -0.18, "anisotropy_energy_meV_per_magnetic_atom": -0.063, "easy_plane_at_right_angles_to": "c", "direction_is_clear_of_the_k_point_error": true, "orbital_moments_μB": {"spins along c": {"Co": 0.023}, "spins along a": {"Co": 0.027}}}, "structure": {"cell": {"a": 6.656, "c": 2.927}, "sites": [["Ti", "3f", 0.4252, 0, 0], ["Co", "2d", "1/3", "2/3", 0.5], ["Zn", "3g", 0.7732, 0, 0.5]], "relaxed_in": "r²SCAN", "starting_structure": "a calculated one from the Alexandria database"}, "ground_state": {"method": "r²SCAN", "program": "dft", "energy_above_hull_meV_per_atom": 65, "magnetic_order": "antiferromagnetic"}, "notes_on_the_results": {"notes": ["In the calculated order, spins are parallel out to 2.93 Å, and opposed in all of the Co–Co pairs at 3.84 Å and in all at 4.83 Å. The real crystal's pattern can be another.", "Spin–orbit coupling is added to the collinear state by second variation. In r²SCAN the spin moments within atomic spheres are Co ±0.74 μB.", "The spins lie in the plane at right angles to c. Along c they cost 0.063 meV per magnetic atom more, so K = −0.181 MJ/m³, to within about 0.030 from the k-points and how they are summed.", "In meV per magnetic atom, the energy along a less that along c is made of −0.062 from spin–orbit coupling in second variation with smearing, −0.004 from removing the smearing and +0.003 from the dipolar fields between the atoms (without a sample's shape). Half the change in each element's spin–orbit energy is Ti −0.007, Co −0.058, Zn +0.004. That splits what two elements cause together equally between them, and would add up to the first part if second order were exact.", "Orbital moments are means over a site's atoms, projected on orthogonalised (Löwdin) atomic orbitals, in second variation, and positive where parallel to the atom's spin.", "The dipolar part is summed over the spin density of the run without spin–orbit coupling. It leaves out each atom's field on itself, taking an atom to be all the points that lie nearest to it.", "In its projected form, r²SCAN sees the spin density only along the direction that is being tested, so a tilt of the spins away from that direction has no exchange field. Symmetry lets the spins cant when they lie along some of these directions. The projected form leaves out the energy of that canting, which can exceed the whole anisotropy, and reverse its sign.", "The finest k-mesh has 3,744 points. The directions' energies are summed on it by tetrahedra, which have no smearing but converge more slowly with the k-mesh. The density, the spin and orbital moments and the elements' shares have a Gaussian smearing of 0.1 eV. The PAW data and the cutoff, of 561 eV, are the defaults of the DFT code."]}, "run_times": {"this_property": ["r²SCAN single point (8 atoms, 468 k-points, spin-polarised): 39 s on 4 vCPUs (Intel Xeon).", "NumPy and SciPy, dipolar sum over the spin density: 5 s on 4 vCPUs (Intel Xeon).", "r²SCAN single point with force-theorem magnetic anisotropy, continued from the converged state (8 atoms, 468 k-points, 3,744-point k-mesh for the non-self-consistent bands, spin-polarised): 4.9 min on 4 vCPUs (Intel Xeon).", "Together these used 23 vCPU-minutes."]}}